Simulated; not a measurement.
{"formula": "BaRhSi", "space_group": "P4/nmm", "property": "relaxed structure and formation energy", "method": {"name": "r²SCAN+rVV10", "program": "dft", "known_error": "On layered crystals in our tests, it missed measured formation enthalpies by 0.08 eV per atom and volumes by 1.9% on average. Its competing phases and elements may have used any of our builds. Put on one zero, their energies agreed within 0.13 meV per atom in nine of ten, but about one magnetic run in fifty ended in another state."}, "notes": ["A learned potential took the relaxation's first steps, and DFT finished it. No distortion of lower symmetry was looked for, except any that an order of spins or orbitals brings, so the crystal may be unstable against one.", "In our tests the cohesive energies of 22 transition metals missed by 0.4 eV per atom on average, and a compound carries its elements' errors in proportion.", "The states at the Fermi level are averaged over about 0.1 eV.", "The formation energy is relative to bcc Ba, fcc Rh and diamond Si.", "Our list of phases has no other structure of this formula, so none was compared."], "values": {"formation_energy_eV_per_atom": -0.841, "energy_above_hull_meV_per_atom": 0, "cohesive_energy_eV_per_atom": 5.13, "band_gap_eV": 0.0, "states_at_fermi_level_per_eV_per_atom": 0.44, "unenhanced_sommerfeld_coefficient_mJ_per_K2_per_mol_of_atoms": 1.04, "density_g_per_cm3": 5.4, "volume_Å3_per_atom": 27.52, "magnetic_order": "antiferromagnetic", "kind_of_order_is_decided_in_this_method": false, "net_moment_μB_per_formula_unit": 0.0, "dimensions_of_bonding": 2, "is_polar": false, "nearest_neighbours_Å": {"Rh–Si": 2.37, "Ba–Si": 3.36}, "neighbours": {"Ba": "4 Si at 3.36 Å, 4 Rh at 3.55 Å and 4 Ba at 4.10 Å [1 more Si at 4.08 Å]", "Rh": "4 Si at 2.37 Å, 4 Rh at 2.90 Å and 4 Ba at 3.55 Å", "Si": "4 Rh at 2.37 Å and 4 Ba at 3.36 Å"}, "shortest_distances_of_other_pairs_Å": {"Si–Si": 3.75}, "lowest_mixture_of_other_formulas": [{"formula": "BaRh2Si2", "space_group": "P2_1/c", "share_of_atoms": 0.778, "formation_energy_eV_per_atom": -0.949, "structure_is_from": "the Materials Project"}, {"formula": "Ba6Rh", "space_group": "Pnma", "share_of_atoms": 0.156, "formation_energy_eV_per_atom": null, "structure_is_from": "Alexandria"}, {"formula": "Ba2Si", "space_group": "Pnma", "share_of_atoms": 0.067, "formation_energy_eV_per_atom": -0.471, "structure_is_from": "the Materials Project"}], "energy_above_that_mixture_meV_per_atom": -50}, "structure": {"origin_choice": 2, "cell": {"a": 4.1, "c": 9.823}, "sites": [["Ba", "2c", 0.25, 0.25, 0.2948], ["Rh", "2a", 0.75, 0.25, 0], ["Si", "2c", 0.25, 0.25, 0.8791]], "relaxed_in": "r²SCAN+rVV10", "before_relaxation": {"source": "a calculated one from the Open Quantum Materials Database", "space_group": "P4/nmm", "origin_choice": 2, "cell": {"a": 4.138, "c": 9.844}, "sites": [["Ba", "2c", 0.25, 0.25, 0.2965], ["Rh", "2a", 0.75, 0.25, 0], ["Si", "2c", 0.25, 0.25, 0.8773]]}}, "notes_on_the_results": {"notes": ["The hull is built from a list of measured and predicted phases of these elements, in the same method. Most of those were relaxed by a learned potential and then loosely by DFT, which in a few left the potential's cell as it was. Unlike the crystal, the competing phases and elements weren't searched for opposed orders of spins that no one atom holds, which could lower some of them.", "The strongest bonds, judged by their lengths, form layers, and the shortest contact between those is Ba–Ba at 4.97 Å.", "The relaxed crystal is itself among the listed phases, one from OQMD.", "The magnetic order is undecided, since the lowest states are too close to rank with confidence. Each spin is spread over several atoms or lies between them. The spin density's absolute value adds up to 0.37 μB per formula unit, and the moments within atomic spheres, without their signs, to 0.05. The state that counts as parallel spins has a net moment of 0.36 μB per formula unit. DFT often gives a metal weak moments that the real one lacks, so this one's may not be real."]}, "run_times": {"relaxation_and_ground_state": ["The learned potential PET-MAD, first guess at the structure, which DFT may not use (6 atoms): 11 s on 4 vCPUs (AMD EPYC).", "r²SCAN+rVV10 single point, 27 runs: from 10 s (6 atoms, 196 k-points, light settings) to 2.5 min (12 atoms, 648 k-points, spin-polarised) on 4 vCPUs, summing to 19 min.", "r²SCAN+rVV10 single point, 2 runs (12 atoms, 108 k-points, spin-polarised, light settings): 9 to 28 s each on 16 vCPUs (AMD EPYC).", "r²SCAN+rVV10 relaxation, 3 runs (6 atoms): from 9 s (576 k-points, 5 steps) to 22 s (576 k-points, spin-polarised, 5 steps) on 16 vCPUs (AMD EPYC), summing to 46 s.", "r²SCAN+rVV10 relaxation, 2 runs: 23 s (6 atoms, 256 k-points, 6 steps) and 3.6 min (12 atoms, 288 k-points, spin-polarised, 3 steps) on 4 vCPUs.", "r²SCAN+rVV10 single point (12 atoms, 64 k-points, spin-polarised, light settings): 1.7 min on 4 vCPUs (Intel Xeon).", "r²SCAN+rVV10 single point with band energies (12 atoms, 288 k-points, bands at 96 k-points, spin-polarised): 2.2 min on 4 vCPUs (Intel Xeon).", "Together these used 2.1 vCPU-hours."]}}